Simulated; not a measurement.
{"title": "A matched pair for the selective deposition of Mo: MoCl₅, with Si(nPr)(OMe)₃ as the inhibitor, on Mo(110) and on SiO₂", "precursor": "MoCl₅ [molybdenum pentachloride]", "inhibitor": "Si(nPr)(OMe)₃ [trimethoxy(propyl)silane]", "co-reactant": "H₂ [hydrogen]", "series": ["Selective deposition: MoCl₅ [molybdenum pentachloride], after Si(nPr)(OMe)₃ [trimethoxy(propyl)silane], on two surfaces. The first is each member in turn, and the second is amorphous SiO₂ with 4.1 OH per nm²", "Selective deposition: each precursor, after Si(nPr)(OMe)₃ [trimethoxy(propyl)silane], on two surfaces. The first is bare Mo(110), and the second is amorphous SiO₂ with 4.1 OH per nm²", "Selective deposition: MoCl₅ [molybdenum pentachloride], after each inhibitor, on two surfaces. The first is bare Mo(110), and the second is amorphous SiO₂ with 4.1 OH per nm²", "Selective deposition: MoCl₅ [molybdenum pentachloride], after Si(nPr)(OMe)₃ [trimethoxy(propyl)silane], on two surfaces. The first is bare Mo(110), and the second is each member in turn"], "method": "Plane-wave PAW DFT, on periodic slabs. Learned potentials quenched any glass and proposed the poses and paths, and r²SCAN+rVV10 refined the lowest, so it gives the structures, bond lengths and charges. The other functionals' energies are single points on those structures, with hybrids only where the slab has a gap. A lower pose or path may exist, and only a few sorts of first reaction were searched. On a layer those were up to three sorts at what is left of the surface, and one attack on the inhibitor.", "known_errors": "Such calculations failed our test of whether they predict a measured selectivity. A kinetic rule, which we fixed beforehand, turned their energies into a call of growth on one surface, on the other, or with no selectivity. It was right for 22 of 50 published cases (44%), where always saying “no selectivity” is right for 25. Of the 25 selective cases it got 6 and had 3 backwards, and it called 9 of the other 25 selective. Where all the functionals agreed it was right for 19 of 38. On 24 further cases it got 11, as does that same guess. This tests the slabs, the energies and that rule together, and says nothing of any one energy's accuracy. The simpler comparisons of rates that are given here weren't tested themselves, and neither they nor the methods' agreement should be read as a forecast of whether or where a film grows. Each surface is one small, ideal patch, which is taken to stay as it is. A rate is that of the most reactive site that was found, however scarce, so a face with few such sites can seem as reactive as one with many. Steps, grain boundaries, dirt, later reactions, the precursor's decomposition in the gas and the growth of nuclei are left out, so a ratio of first steps' rates isn't a film's selectivity. This method's transition states missed our check against measurements: r²SCAN+rVV10 put 18 of 19, mostly of small molecules on silicon and metals, lower against the gas than experiments do, and was off by 0.38 eV on average (76% of their mean size, or 3.7 decades in a rate at 250 °C), and rev-vdW-DF2 by 0.30 eV (59%). A second check judged r²SCAN+rVV10's mean errors by pass marks that we fixed beforehand. Its measurements are mostly of small molecules, and its desorptions mostly of weakly bound ones, near 200 K. The 55 free-energy barriers to desorption from metals were 22% off, mostly too high, which passes, but is no better than guessing one value for all (rev-vdW-DF2 was 30% off, mostly too low, and misses). Without Au and Ag r²SCAN+rVV10's error is 32%, which would miss. The 31 on bare oxides and graphite were 18% off, which passes (rev-vdW-DF2 was 29% off, and misses). The 20 prefactors of desorption were 1.5 decades off, mostly too high, which only just passes, but is no better than guessing one value for all. The 16 free-energy barriers to a first reaction on metals were 26% off, mostly too low, which misses (rev-vdW-DF2 was 26% off, mostly too low, and misses). The 14 free-energy barriers to a layer's decomposition on metals were 51% off, mostly too high, which misses, and is no better than guessing one value for all (rev-vdW-DF2 was 50% off, and misses). The worst was four times too high, in a perfect layer that left its fragments no free site, and 3 more layers gave no value. The 10 chances that a precursor reacts at a collision were 4.2 decades off, too high in 8, which misses, and is no better than guessing one value for all (rev-vdW-DF2 was 4.0 decades off, too high in 8, and misses). About half of those references are our estimates from the dose that saturates a face, whereas the calculation is for its best site. The 12 chances that H₂ or CH₄ reacts at a collision with a metal were 1.6 decades off, too high in 12, which passes (rev-vdW-DF2 was 1.0 decades off, too high in 10, and passes). The 43 full layers' densities were 27% off, which misses. On metals the outcome was right for 42 of 43 molecules that react on heating, and 18 of 27 that leave whole, which misses. Another 5 of its slowest cases hadn't ended. No rate was checked for a precursor of Mo, Ru or Hf, on a native oxide, or for any precursor on a layer. The SiO₂ slab isn't in its lowest form. The values here count from the slab as it was prepared, unless they say otherwise.", "definitions": "Energies are electronic ones, in eV, with no zero-point term. A binding energy, a top and a reaction energy count from the surface and the molecule apart, and are negative where they lie lower. A reaction's top is its highest saddle, or what stands in for one, and its products may lie higher still. Its barrier is that top above the whole molecule's bound state, as it's given. No barrier was searched between that state and the gas or a path's start, so the desorption barrier is taken as the binding's size. A reaction's values are those of the site where its path was followed, and its product may lie lower at another. A table of the fastest reaction's rates takes each method's own fastest at each temperature. But on a layer each reaction's way in from the gas was followed too, and gives the top where it's the harder step. A layer's loss counts from the intact layer, with any co-reactant apart. It's that of one of the better-held molecules, so a weaker one may go sooner, and the last ones later. A method that has no value for it is given r²SCAN+rVV10's in the fates. Those and the uptakes are a freshly dosed layer's, before any co-reactant. A star marks what is bound to the surface, and ·H a molecule or ligand that has taken up a hydrogen.", "rates": {"about": "Rates are by transition-state theory, from each named method's energies on r²SCAN+rVV10's structures, with a value for each temperature. The spread is the range of the methods' logarithms. rev-vdW-DF2 and optB88-vdW are close kin, so their agreement shows little. Gases are ideal, with their translation, rigid rotation, symmetry number and spin. Calculated vibrations are r²SCAN+rVV10's harmonic ones, of the whole molecule and of the surface's light atoms that it engages. A small imaginary one counts as real, and any under 50 cm⁻¹ is raised to that. Vibrations from the clean face are r²SCAN+rVV10's harmonic ones for the same sort of state without the inhibitor, so they leave out any entropy that crowding takes. Estimated vibrations come from a rule of ours, which turns a gas's rigid motions into soft vibrations and is fitted to calculated ones, so their prefactors are only typical ones. On 919 calculated states, most of them outside that fit, it misses the free energy's thermal part by 12% on average (about 13-fold in a rate at 280 °C), and by far more with bulky ligands, so it's shifted to match a like calculated state where there is one. Every site is taken to cover 0.2 nm², to match the calculated one, to ignore its neighbours and to trap each molecule that strikes it while it's empty. Desorption follows from that by detailed balance. “At once” marks a constant over kT/h, about 10¹³ s⁻¹, where this theory fails and no spread is given. A reaction's rate is how fast an unreacted site is converted for good, if that were its only reaction. A product can fall back until its by-product leaves, or until a further step uses it up, which is assumed to take a second. Only the time that a site spends unreacted is counted, so a rate can exceed that step's. A reaction with no barrier, whose product lies below the bound molecule, is taken straight from the gas, with no wait as that molecule, so its rate is an upper limit. A layer's group that leaves as a molecule counts as lost only once it's in the gas. An H atom that splits off an arriving molecule on a metal is assumed not to return. The rate includes the wait for a molecule, so it can't exceed the collisions, and methods that all reach that limit may still differ on the barrier. Tunnelling, other conformers and a weakly bound molecule's free gliding are left out, so the spread isn't the whole error. These are single steps on an ideal face, and not rates of growth.", "celsius": [250, 400, 550], "pressures_Pa": {"precursor": 10, "inhibitor": 100, "co-reactant": 100}}, "surfaces": {"Mo(110)": {"is": "bare Mo(110)", "work_function_eV": {"r²SCAN+rVV10": 4.74}}, "SiO₂": {"is": "amorphous SiO₂ with 4.1 OH per nm²", "note": "This is one patch of 1.5 nm² of one glass, whose sites differ from each other and from other patches'. It has strained small rings, and hollows about 5 Å deep.", "slab's_band_edges_from_the_vacuum_eV": {"r²SCAN+rVV10": {"highest_filled": -8.15, "lowest_empty": -1.93}, "HSE06-D3(BJ)": {"highest_filled": -9.09, "lowest_empty": -1.75}}}}, "precursor_on_the_clean_surfaces": {"Mo(110)": {"cell": "1.12 nm², 64 atoms before the gas, 3×3 k-points and 510 eV", "doubts": ["Some of these results are doubtful; see the notes after them."], "whole_molecule": {"held_by": "4 bonds between its Mo and the face's Mo and 8 bonds between its Cl and the face's Mo", "shortest_distances_Å": {"its Mo to the face's Mo": 2.58, "its Cl to the face's Mo": 2.41}, "its_most_stretched_bond": "Mo–Cl, by 16%", "bader_charge_of_the_bound_molecule_e": -1.8, "binding_energy_eV": {"r²SCAN+rVV10": -6.78, "rev-vdW-DF2": -6.31, "optB88-vdW": -6.23, "spread": "0.55 eV (8%)"}, "vibrations": "calculated", "desorption": {"log10_prefactor_per_second_at_400_C": 17.4, "log10_rate_constant_per_second": {"r²SCAN+rVV10": [-46.6, -32.3, -23.3], "rev-vdW-DF2": [-42.0, -28.8, -20.4], "optB88-vdW": [-41.3, -28.2, -19.9], "spread": [5.3, 4.1, 3.4]}}}, "fastest_reaction_by_r²SCAN+rVV10_at_400_C": {"equation": "MoCl₅ → MoCl₄* + Cl*", "doubts": ["Some of these results are doubtful; see the notes after them."], "sort": "scission of its Mo–Cl bond", "bader_charge_of_the_gas's_atoms_at_its_end_e": -2.19, "reaction_energy_eV": {"r²SCAN+rVV10": -7.56, "rev-vdW-DF2": -6.98, "optB88-vdW": -6.85, "spread": "0.71 eV (9%)"}, "vibrations": "calculated", "notes_on_the_results": {"doubts": ["No barrier was found on the path to its product, so its rate is an upper limit."]}}, "log10_rate_of_the_fastest_reaction_per_site_per_second": {"r²SCAN+rVV10": [4.1, 4.1, 4.0], "rev-vdW-DF2": [4.1, 4.1, 4.0], "optB88-vdW": [4.1, 4.1, 4.0], "spread": [0.0, 0.0, 0.0]}, "notes_on_the_results": {"doubts": ["The search for poses also met a reacted state (MoCl₅ → MoCl₃* + Cl* + Cl*) at about -7.7 eV in r²SCAN+rVV10, below the bound molecule and every product on the surface that is given. No path to it is given, so the molecule may be held more firmly than these values and rates suggest."]}}, "SiO₂": {"cell": "1.45 nm², 101 atoms before the gas, 1×1 k-points and 540 eV", "whole_molecule": {"held_by": "1 bond between its Mo and the face's O and 1 hydrogen bond between its Cl and the face's H", "shortest_distances_Å": {"its Mo to the face's O": 2.28, "its Cl to the face's H": 2.11}, "bader_charge_of_the_bound_molecule_e": -0.04, "binding_energy_eV": {"r²SCAN+rVV10": -1.08, "rev-vdW-DF2": -0.9, "optB88-vdW": -1.18, "HSE06-D3(BJ)": -1.15, "spread": "0.28 eV (26%)"}, "vibrations": "calculated", "desorption": {"log10_prefactor_per_second_at_400_C": 17.6, "log10_rate_constant_per_second": {"r²SCAN+rVV10": [8.3, 10.4, 11.7], "rev-vdW-DF2": [10.0, 11.7, 12.8], "optB88-vdW": [7.4, 9.7, 11.1], "HSE06-D3(BJ)": [7.6, 9.9, 11.3], "spread": [2.6, 2.0, 1.7]}}}, "fastest_reaction_by_r²SCAN+rVV10_at_400_C": {"equation": "O–H* + MoCl₅ → O–MoCl₄* + HCl", "doubts": ["Some of these results are doubtful; see the notes after them."], "sort": "exchange of its Cl with the face's O–H", "lengths_at_its_top_Å": {"O–H, parting": 1.83, "H–Cl, forming": 1.31, "Mo–O, forming": 1.96}, "barrier_eV": {"r²SCAN+rVV10": 0.66, "rev-vdW-DF2": 0.6, "optB88-vdW": 0.56, "HSE06-D3(BJ)": 0.64, "spread": "0.10 eV (15%)"}, "top_eV": {"r²SCAN+rVV10": -0.41, "rev-vdW-DF2": -0.31, "optB88-vdW": -0.62, "HSE06-D3(BJ)": -0.51, "spread": "0.31 eV (76%)"}, "reaction_energy_with_the_by_product_in_the_gas_eV": {"r²SCAN+rVV10": -0.2, "rev-vdW-DF2": -0.15, "optB88-vdW": -0.4, "HSE06-D3(BJ)": -0.35, "spread": "0.25 eV (125%)"}, "the_same_with_the_product_settled_to_a_lower_form_which_the_rates_do_not_use_eV": {"r²SCAN+rVV10": -0.67, "rev-vdW-DF2": -0.5, "optB88-vdW": -0.65, "HSE06-D3(BJ)": -0.72, "spread": "0.22 eV (33%)"}, "desorption_barrier_of_the_by_product_eV": {"r²SCAN+rVV10": 0.34, "rev-vdW-DF2": 0.31, "optB88-vdW": 0.4, "HSE06-D3(BJ)": 0.37, "spread": "0.09 eV (26%)"}, "vibrations": "calculated", "log10_prefactor_per_second_at_400_C": 13.3, "notes_on_the_results": {"doubts": ["Another proposed path, which might be lower, came to nothing in DFT."]}}, "log10_rate_of_the_fastest_reaction_per_site_per_second": {"r²SCAN+rVV10": [3.1, 2.3, 1.8], "rev-vdW-DF2": [2.2, 1.6, 1.2], "optB88-vdW": [4.1, 3.7, 3.1], "HSE06-D3(BJ)": [3.8, 3.0, 2.4], "spread": [1.9, 2.1, 1.9]}, "other_reactions": [{"equation": "MoCl₅ → MoCl₄* + Cl*", "no_result": "DFT followed it, but its top, its product or its rate was unsound, so its values are left out. As calculated it wasn't clearly faster than those that are given, though it might be."}]}}, "inhibitor_on_the_clean_surfaces": {"Mo(110)": {"cell": "1.12 nm², 64 atoms before the gas, 3×3 k-points and 540 eV", "doubts": ["Some of these results are doubtful; see the notes after them."], "whole_molecule": {"held_by": "2 bonds between its Si and the face's Mo and 4 bonds between its O and the face's Mo", "shortest_distances_Å": {"its Si to the face's Mo": 2.6, "its O to the face's Mo": 2.15}, "its_most_stretched_bond": "Si–O, by 22%", "bader_charge_of_the_bound_molecule_e": -0.93, "binding_energy_eV": {"r²SCAN+rVV10": -2.03, "rev-vdW-DF2": -1.76, "optB88-vdW": -1.78, "spread": "0.27 eV (13%)"}, "vibrations": "calculated", "desorption": {"log10_prefactor_per_second_at_400_C": 21.2, "log10_rate_constant_per_second": {"r²SCAN+rVV10": [2.4, 6.6, 9.3], "rev-vdW-DF2": [5.0, 8.6, 10.9], "optB88-vdW": [4.8, 8.5, 10.8], "spread": [2.6, 2.0, 1.6]}}}, "fastest_reaction_by_r²SCAN+rVV10_at_400_C": {"equation": "Si(nPr)(OMe)₃ → SiC₅H₁₃O₂* + CH₂O* + H*, in which further bonds part too", "doubts": ["Some of these results are doubtful; see the notes after them."], "sort": "scission of one of its C–H bonds", "lengths_at_its_top_Å": {"C–H, parting": 1.49}, "bader_charge_of_the_gas's_atoms_at_its_end_e": -1.97, "barrier_eV": {"r²SCAN+rVV10": 0.44, "rev-vdW-DF2": 0.41, "optB88-vdW": 0.47, "spread": "0.06 eV (14%)"}, "top_eV": {"r²SCAN+rVV10": -1.59, "rev-vdW-DF2": -1.36, "optB88-vdW": -1.31, "spread": "0.28 eV (18%)"}, "reaction_energy_eV": {"r²SCAN+rVV10": -3.41, "rev-vdW-DF2": -3.03, "optB88-vdW": -2.95, "spread": "0.46 eV (13%)"}, "vibrations": "calculated and estimated", "log10_prefactor_per_second_at_400_C": 13.3, "notes_on_the_results": {"doubts": ["Bonds other than its own changed too, and the energies include that.", "Its reaction energy is that of a lower form of the product, to which no way was calculated."]}}, "log10_rate_of_the_fastest_reaction_per_site_per_second": {"r²SCAN+rVV10": [5.3, 5.2, 5.2], "rev-vdW-DF2": [5.3, 5.2, 5.0], "optB88-vdW": [5.3, 5.2, 4.9], "spread": [0.0, 0.0, 0.3]}, "other_reactions": [{"equation": "Si(nPr)(OMe)₃ → Si(nPr)(OMe)₂* + OMe*", "doubts": ["Some of these results are doubtful; see the notes after them."], "r²SCAN+rVV10": {"top_eV": -2.22, "reaction_energy_eV": -3.01}, "notes_on_the_results": {"doubts": ["Another proposed path, which might be lower, came to nothing in DFT.", "Its reaction energy is that of a lower form of the product, to which no way was calculated."]}}], "notes_on_the_results": {"doubts": ["The bound molecule has a bond far longer than in the gas (Si–O, by 22%), so it's only loosely called whole."]}}, "SiO₂": {"cell": "1.45 nm², 101 atoms before the gas, 1×1 k-points and 540 eV", "whole_molecule": {"held_by": "2 hydrogen bonds between its O and the face's H", "shortest_distances_Å": {"its O to the face's H": 1.68}, "bader_charge_of_the_bound_molecule_e": 0.07, "binding_energy_eV": {"r²SCAN+rVV10": -1.42, "rev-vdW-DF2": -1.36, "optB88-vdW": -1.7, "HSE06-D3(BJ)": -1.54, "ωB97M-V": -1.47, "spread": "0.34 eV (24%)"}, "vibrations": "calculated", "desorption": {"log10_prefactor_per_second_at_400_C": 20.3, "log10_rate_constant_per_second": {"r²SCAN+rVV10": [7.8, 10.6, 12.4], "rev-vdW-DF2": [8.5, 11.1, 12.8], "optB88-vdW": [5.2, 8.5, 10.7], "HSE06-D3(BJ)": [6.7, 9.7, 11.6], "ωB97M-V": [7.4, 10.3, 12.1], "spread": [3.3, 2.6, 2.1]}}}, "fastest_reaction_by_r²SCAN+rVV10_at_400_C": {"equation": "O–H* + Si(nPr)(OMe)₃ → O–Si(nPr)(OMe)₂* + MeOH", "sort": "exchange of its OMe with the face's O–H", "lengths_at_its_top_Å": {"O–H, parting": 1.36, "Si–O, parting": 1.78, "H–O, forming": 1.08, "Si–O, forming": 2.09}, "barrier_eV": {"r²SCAN+rVV10": 1.37, "rev-vdW-DF2": 1.32, "optB88-vdW": 1.45, "HSE06-D3(BJ)": 1.47, "ωB97M-V": 1.46, "spread": "0.15 eV (11%)"}, "top_eV": {"r²SCAN+rVV10": -0.06, "rev-vdW-DF2": -0.04, "optB88-vdW": -0.26, "HSE06-D3(BJ)": -0.07, "ωB97M-V": -0.01, "spread": "0.25 eV"}, "reaction_energy_with_the_by_product_in_the_gas_eV": {"r²SCAN+rVV10": -0.9, "rev-vdW-DF2": -0.85, "optB88-vdW": -1.02, "HSE06-D3(BJ)": -1.0, "ωB97M-V": -0.91, "spread": "0.17 eV (19%)"}, "desorption_barrier_of_the_by_product_eV": {"r²SCAN+rVV10": 0.4, "optB88-vdW": 0.43, "HSE06-D3(BJ)": 0.33, "ωB97M-V": 0.39}, "vibrations": "calculated", "log10_prefactor_per_second_at_400_C": 12.0}, "log10_rate_of_the_fastest_reaction_per_site_per_second": {"r²SCAN+rVV10": [-3.2, -3.2, -3.2], "rev-vdW-DF2": [-3.3, -3.3, -3.3], "optB88-vdW": [-1.6, -1.7, -2.0], "HSE06-D3(BJ)": [-3.0, -3.1, -3.1], "ωB97M-V": [-3.6, -3.6, -3.5], "spread": [2.0, 1.9, 1.5]}}}, "inhibitor_layers": {"Mo(110)": {"form": "a layer of SiC₅H₁₃O₂ and CH₂O from Si(nPr)(OMe)₃, held by Si–Mo and O–Mo bonds (Si(nPr)(OMe)₃ → SiC₅H₁₃O₂* + CH₂O* + ½ H₂)", "doubts": ["Some of these results are doubtful; see the notes after them."], "molecules_in_the_cell": 3, "molecules_per_nm2": 2.0, "height_Å": 6.0, "bonds_to_the_face_of_its_largest_fragment": {"Si–Mo": {"for_each_molecule": 1.0, "mean_Å": 2.5}, "O–Mo": {"for_each_molecule": 1.7, "mean_Å": 2.25}}, "share_of_the_face_hidden_from_above": 0.97, "widest_opening_from_above_Å": 0.8, "widest_opening_with_one_missing_Å": 4.0, "energy_of_adding_the_first_eV": {"r²SCAN+rVV10": -2.9, "rev-vdW-DF2": -2.66, "optB88-vdW": -2.62, "spread": "0.28 eV (10%)"}, "loss_by_heat": {"equation": "C₅H₁₃O₂Si* → C₃H₇* + C₂H₆O₂Si*", "doubts": ["Some of these results are doubtful; see the notes after them."], "top_eV": {"r²SCAN+rVV10": 0.88, "rev-vdW-DF2": 0.86, "optB88-vdW": 0.97, "spread": "0.11 eV (12%)"}, "reaction_energy_eV": {"r²SCAN+rVV10": 0.28, "optB88-vdW": 0.47}, "vibrations": "calculated and estimated", "log10_rate_of_crossing_its_top_per_molecule_per_second": {"r²SCAN+rVV10": [5.1, 6.9, 8.1], "rev-vdW-DF2": [5.3, 7.1, 8.2], "optB88-vdW": [4.3, 6.2, 7.5], "spread": [1.0, 0.9, 0.7]}, "notes_on_the_results": {"doubts": ["By r²SCAN+rVV10 at 400 °C its product mostly falls back, so its rate of crossing is an upper limit on its decomposing by this path.", "A stretch of its way has no located saddle, and a higher one may lie there.", "In C₅H₁₃O₂Si* → C₃H₇* + C₂H₆O₂Si* nothing was followed to the gas. Its products lie where the path ended, which may be far above their lowest places. So the molecule may decompose nearly as fast as it crosses that top.", "Its molecules also rest on the face by a fully bonded N, O or S. Scissions at that atom weren't searched, so the layer may go far sooner than this."]}}, "loss_by_H₂": {"equation": "C₅H₁₃O₂Si* + H₂ → C₅H₁₄O₂Si + H*", "doubts": ["An estimate of a top's vibrations is raised by 0.07 eV at 500 K, which is the median excess of the calculated ones in like losses.", "Some of these results are doubtful; see the notes after them."], "top_eV": {"r²SCAN+rVV10": 0.94, "rev-vdW-DF2": 0.93, "optB88-vdW": 0.92, "spread": "0.02 eV (2%)"}, "reaction_energy_with_the_by_product_in_the_gas_eV": {"r²SCAN+rVV10": 1.07, "rev-vdW-DF2": 1.0, "optB88-vdW": 1.25, "spread": "0.25 eV (23%)"}, "vibrations": "calculated and estimated", "log10_rate_per_molecule_per_second": {"r²SCAN+rVV10": [-6.3, -3.9, -2.4], "rev-vdW-DF2": [-6.1, -3.8, -2.3], "optB88-vdW": [-6.0, -3.7, -2.2], "spread": [0.3, 0.2, 0.2]}, "notes_on_the_results": {"doubts": ["Its top has no imaginary vibration among the atoms that were moved, so it's very flat, or needs more of the face to move.", "Its saddle is very loose, or another motion's.", "A path with a saddle 1.15 eV lower was passed over, for its poorer product or its other stages.", "The layer is crowded, in that its weakest molecule gains 1.0 eV less than a lone one in r²SCAN+rVV10. Any one molecule's loss can relieve that, so a fast loss may only thin the layer."]}}, "notes_on_the_results": {"doubts": ["A lone molecule's first product reacted further as DFT relaxed it, and the layer is of what it became. In a crowded layer that might not happen.", "The program warned of the cell with 4 molecules (density in vacuum)."]}}, "SiO₂": {"form": "a layer of SiC₅H₁₃O₂ from Si(nPr)(OMe)₃, held by Si–O bonds, in place of some of the face's H (Si(nPr)(OMe)₃ + H* → SiC₅H₁₃O₂* + CH₄O)", "molecules_in_the_cell": 4, "molecules_per_nm2": 2.8, "height_Å": 4.7, "bonds_to_the_face": {"Si–O": {"for_each_molecule": 1.0, "mean_Å": 1.64}}, "hydrogen_bonds": {"the face's O–H to its O": {"for_each_molecule": 0.2, "mean_Å": 1.66}}, "share_of_the_face_hidden_from_above": 0.97, "widest_opening_from_above_Å": 0.7, "widest_opening_with_one_missing_Å": 4.2, "face's_protons_left_in_the_cell": {"O–H": 2}, "energy_of_adding_the_first_eV": {"r²SCAN+rVV10": -0.97, "rev-vdW-DF2": -0.94, "optB88-vdW": -1.12, "HSE06-D3(BJ)": -1.1, "ωB97M-V": -1.0, "spread": "0.18 eV (19%)"}, "loss_by_heat": {"equation": "C₅H₁₃O₂Si* + H* → C₃H₈ + C₂H₆O₂Si*", "doubts": ["The step C₅H₁₃O₂Si* + H* → C₃H₈ + C₂H₆O₂Si* uses up a cell's 2 remaining acidic H, so by itself it can take at most 2 of its 4 molecules, and only thins the layer.", "Some of these results are doubtful; see the notes after them."], "top_eV": {"r²SCAN+rVV10": 2.6, "rev-vdW-DF2": 2.54, "optB88-vdW": 2.65, "HSE06-D3(BJ)": 2.67, "ωB97M-V": 2.79, "spread": "0.25 eV (10%)"}, "reaction_energy_with_the_by_product_in_the_gas_eV": {"r²SCAN+rVV10": -0.63, "rev-vdW-DF2": -0.66, "optB88-vdW": -0.49, "HSE06-D3(BJ)": -0.66, "ωB97M-V": -0.55, "spread": "0.17 eV (27%)"}, "vibrations": "calculated", "log10_rate_per_molecule_per_second": {"r²SCAN+rVV10": [-11.5, -6.1, -2.7], "rev-vdW-DF2": [-10.9, -5.7, -2.3], "optB88-vdW": [-11.9, -6.5, -3.0], "HSE06-D3(BJ)": [-12.1, -6.6, -3.1], "ωB97M-V": [-13.3, -7.5, -3.8], "spread": [2.4, 1.8, 1.5]}, "notes_on_the_results": {"doubts": ["A stretch of its way has no located saddle, and a higher one may lie there.", "The step C₅H₁₃O₃Si* + H* → C₅H₁₄O₃Si uses up a cell's 2 remaining acidic H, so by itself it can take at most 2 of its 4 molecules, and only thins the layer.", "The layer is crowded, in that its weakest molecule gains 0.3 eV less than a lone one in r²SCAN+rVV10. Any one molecule's loss can relieve that, so a fast loss may only thin the layer."]}}, "loss_by_H₂": {"equation": "C₅H₁₃O₂Si* + H₂ → C₅H₁₄O₂Si + H*", "doubts": ["Some of these results are doubtful; see the notes after them."], "top_eV": {"r²SCAN+rVV10": 2.55, "rev-vdW-DF2": 2.5, "optB88-vdW": 2.57, "HSE06-D3(BJ)": 2.55, "ωB97M-V": 2.64, "spread": "0.14 eV (5%)"}, "reaction_energy_with_the_by_product_in_the_gas_eV": {"r²SCAN+rVV10": 2.1, "rev-vdW-DF2": 1.87, "optB88-vdW": 2.33, "HSE06-D3(BJ)": 1.99, "ωB97M-V": 2.19, "spread": "0.46 eV (22%)"}, "vibrations": "calculated", "log10_rate_per_molecule_per_second": {"r²SCAN+rVV10": [-22.1, -16.5, -12.9], "rev-vdW-DF2": [-21.6, -16.1, -12.6], "optB88-vdW": [-22.2, -16.6, -13.0], "HSE06-D3(BJ)": [-22.1, -16.5, -12.9], "ωB97M-V": [-22.9, -17.1, -13.5], "spread": [1.3, 1.0, 0.9]}, "notes_on_the_results": {"doubts": ["This is of H₂'s binding. No bound state of the whole molecule was found.", "The layer is crowded, in that its weakest molecule gains 0.3 eV less than a lone one in r²SCAN+rVV10. Any one molecule's loss can relieve that, so a fast loss may only thin the layer."]}}, "notes_on_the_results": {"doubts": ["By r²SCAN+rVV10 this form wouldn't be taken up in 100 s at 100 Pa and then stay for a second, between 100 and 300 °C, so the layer may not form."]}}}, "precursor_on_a_full_layer": {"Mo(110)": {"note": "These take the layer as given, though r²SCAN+rVV10 doesn't show it to stay at 250 or 400 or 550 °C.", "cell": "1.54 nm², with 163 atoms in the slab and its layer, 2×2 k-points and a cutoff of 540 eV", "doubts": ["Some of these results are doubtful; see the notes after them."], "not_searched": ["No further reaction was searched, since in the learned potential the precursor reacts freely with the face itself."], "whole_molecule": {"held_by": "the charge that it has traded with the surface, with no bond or hydrogen bond, going by distances", "shortest_distances_Å": {"its Cl to an inhibitor's C": 3.07}, "height_of_its_Mo_above_the_undisturbed_layer's_highest_heavy_atom_Å": 1.0, "bader_charge_of_the_bound_molecule_e": -0.87, "binding_energy_eV": {"r²SCAN+rVV10": -2.21, "rev-vdW-DF2": -1.77, "optB88-vdW": -2.07, "spread": "0.44 eV (20%)"}, "vibrations": "estimated", "desorption": {"log10_prefactor_per_second_at_400_C": 16.8, "log10_rate_constant_per_second": {"r²SCAN+rVV10": [-3.1, 1.4, 4.2], "rev-vdW-DF2": [1.1, 4.7, 6.9], "optB88-vdW": [-1.7, 2.4, 5.0], "spread": [4.2, 3.3, 2.7]}}}, "fastest_reaction_by_r²SCAN+rVV10_at_400_C": {"equation": "MoCl₅ → MoCl₄* + Cl*", "doubts": ["Some of these results are doubtful; see the notes after them."], "sort": "scission of its Mo–Cl bond", "reaction_energy_eV": {"r²SCAN+rVV10": -4.13, "rev-vdW-DF2": -3.59, "optB88-vdW": -3.53, "spread": "0.60 eV (15%)"}, "vibrations": "from the clean face and estimated", "notes_on_the_results": {"doubts": ["No barrier was found on the path to its product, so its rate is an upper limit.", "That nothing hinders its way from the gas is the learned potential's finding alone.", "The search moved inhibitors by up to 2.9 Å across the face, and the energies include that. No barrier to those moves was calculated, so the layer may block more than this shows."]}}, "log10_rate_of_the_fastest_reaction_per_site_per_second": {"r²SCAN+rVV10": [4.1, 4.1, 4.0], "rev-vdW-DF2": [4.1, 4.1, 4.0], "optB88-vdW": [4.1, 4.1, 4.0], "spread": [0.0, 0.0, 0.0]}, "notes_on_the_results": {"doubts": ["The bound precursor is partly or wholly an ion, with no bond to the face or the layer. Such ions repel, so this binding holds only for about one to a cell, and doesn't show that they would fill the sites. No hybrid checked that transfer of charge, which semilocal functionals tend to overstate."]}}, "SiO₂": {"note": "These take the layer as given, though r²SCAN+rVV10 doesn't show it to stay at 250 or 400 or 550 °C.", "cell": "1.45 nm², with 181 atoms in the slab and its layer, 1×1 k-points and a cutoff of 540 eV", "not_searched": ["The clean face's reaction MoCl₅ → MoCl₄* + Cl* wasn't searched here."], "whole_molecule": {"held_by": "no bond or hydrogen bond, going by distances", "shortest_distances_Å": {"its Cl to an inhibitor's H": 2.76}, "height_of_its_Mo_above_the_undisturbed_layer's_highest_heavy_atom_Å": 1.6, "bader_charge_of_the_bound_molecule_e": -0.02, "binding_energy_eV": {"r²SCAN+rVV10": -0.54, "rev-vdW-DF2": -0.48, "optB88-vdW": -0.68, "HSE06-D3(BJ)": -0.62, "spread": "0.20 eV (37%)"}, "vibrations": "estimated", "desorption": {"log10_rate_constant_per_second": {"r²SCAN+rVV10": [12.7, "at once", "at once"], "rev-vdW-DF2": ["at once", "at once", "at once"], "optB88-vdW": [11.4, 12.6, "at once"], "HSE06-D3(BJ)": [11.9, 13.0, "at once"]}}}, "log10_rate_of_the_fastest_reaction_per_site_per_second": {"r²SCAN+rVV10": [-18.3, -14.4, -11.8], "rev-vdW-DF2": [-19.6, -15.4, -12.7], "optB88-vdW": [-17.2, -13.5, -11.1], "HSE06-D3(BJ)": [-19.8, -15.5, -12.7], "spread": [2.6, 2.0, 1.6]}, "other_reactions": [{"equation": "O–H* + MoCl₅ → O–MoCl₄* + HCl", "doubts": ["Its way in between the inhibitors wasn't followed all the way from the gas, and may have a higher point."], "r²SCAN+rVV10": {"top_eV": 2.46, "reaction_energy_with_the_by_product_in_the_gas_eV": 1.54}, "notes_on_the_results": {"doubts": ["In DFT its products didn't keep the equation's bonds while they lay together on the surface, so only their energy apart is given."]}}]}}, "precursor_on_a_layer_with_one_molecule_missing": {"Mo(110)": {"note": "These take the layer as given, though r²SCAN+rVV10 doesn't show it to stay at 250 or 400 or 550 °C.", "cell": "1.54 nm², with 138 atoms in the slab and its layer, 2×2 k-points and a cutoff of 540 eV", "doubts": ["Some of these results are doubtful; see the notes after them."], "not_searched": ["No further reaction was searched, since in the learned potential the precursor reacts freely with the face itself."], "whole_molecule": {"held_by": "bonding of its Mo to the face's Mo and bonding of its Cl to the face's Mo", "shortest_distances_Å": {"its Mo to the face's Mo": 2.53}, "height_of_its_Mo_above_the_undisturbed_layer's_highest_heavy_atom_Å": -3.2, "bader_charge_of_the_bound_molecule_e": -2.09, "binding_energy_eV": {"r²SCAN+rVV10": -7.05, "rev-vdW-DF2": -6.55, "optB88-vdW": -6.53, "spread": "0.52 eV (7%)"}, "vibrations": "estimated", "desorption": {"log10_prefactor_per_second_at_400_C": 18.1, "log10_rate_constant_per_second": {"r²SCAN+rVV10": [-48.5, -33.7, -24.3], "rev-vdW-DF2": [-43.8, -30.0, -21.2], "optB88-vdW": [-43.6, -29.8, -21.1], "spread": [4.9, 3.9, 3.2]}}}, "fastest_reaction_by_r²SCAN+rVV10_at_400_C": {"equation": "MoCl₅ → its products* (Mo–Cl parted)", "doubts": ["Some of these results are doubtful; see the notes after them."], "sort": "the reaction of a pose as DFT relaxed it", "reaction_energy_eV": {"r²SCAN+rVV10": -7.41, "rev-vdW-DF2": -6.87, "optB88-vdW": -6.8, "spread": "0.61 eV (8%)"}, "vibrations": "estimated", "notes_on_the_results": {"doubts": ["No barrier was found on the path to its product, so its rate is an upper limit.", "That nothing hinders its way from the gas is the learned potential's finding alone."]}}, "log10_rate_of_the_fastest_reaction_per_site_per_second": {"r²SCAN+rVV10": [4.1, 4.1, 4.0], "rev-vdW-DF2": [4.1, 4.1, 4.0], "optB88-vdW": [4.1, 4.1, 4.0], "spread": [0.0, 0.0, 0.0]}, "other_reactions": [{"equation": "MoCl₅ → MoCl₄* + Cl*", "r²SCAN+rVV10": {"top_eV": -6.91, "reaction_energy_eV": -7.22}, "notes_on_the_results": {"doubts": ["At 400 °C its product mostly falls back."]}}], "notes_on_the_results": {"doubts": ["The search took the layer to a lower form. Relaxed alone in r²SCAN+rVV10, it lies 0.23 eV lower for the bound precursor, and that energy counts from it. No barrier to the layer's change was calculated."]}}, "SiO₂": {"note": "These take the layer as given, though r²SCAN+rVV10 doesn't show it to stay at 250 or 400 or 550 °C.", "cell": "1.45 nm², with 161 atoms in the slab and its layer, 1×1 k-points and a cutoff of 540 eV", "not_searched": ["The clean face's reaction MoCl₅ → MoCl₄* + Cl* wasn't searched here."], "whole_molecule": {"held_by": "bonding of its Mo to the face's O", "shortest_distances_Å": {"its Mo to the face's O": 2.37}, "height_of_its_Mo_above_the_undisturbed_layer's_highest_heavy_atom_Å": -2.2, "bader_charge_of_the_bound_molecule_e": -0.08, "binding_energy_eV": {"r²SCAN+rVV10": -1.16, "rev-vdW-DF2": -0.99, "optB88-vdW": -1.34, "HSE06-D3(BJ)": -1.22, "spread": "0.35 eV (30%)"}, "vibrations": "estimated", "desorption": {"log10_prefactor_per_second_at_400_C": 18.0, "log10_rate_constant_per_second": {"r²SCAN+rVV10": [7.3, 9.7, 11.2], "rev-vdW-DF2": [8.9, 10.9, 12.2], "optB88-vdW": [5.5, 8.3, 10.1], "HSE06-D3(BJ)": [6.7, 9.2, 10.8], "spread": [3.4, 2.6, 2.1]}}}, "fastest_reaction_by_r²SCAN+rVV10_at_400_C": {"equation": "O–H* + MoCl₅ → O–MoCl₄* + HCl", "sort": "exchange of its Cl with the face's O–H", "lengths_at_its_top_Å": {"O–H, parting": 1.52, "H–Cl, forming": 1.36, "Mo–O, forming": 1.9}, "barrier_eV": {"r²SCAN+rVV10": 1.03, "rev-vdW-DF2": 1.06, "optB88-vdW": 1.04, "HSE06-D3(BJ)": 1.06, "spread": "0.03 eV (3%)"}, "top_eV": {"r²SCAN+rVV10": -0.13, "rev-vdW-DF2": 0.07, "optB88-vdW": -0.31, "HSE06-D3(BJ)": -0.16, "spread": "0.38 eV (292%)"}, "vibrations": "calculated and from the clean face and estimated", "log10_prefactor_per_second_at_400_C": 13.2}, "log10_rate_of_the_fastest_reaction_per_site_per_second": {"r²SCAN+rVV10": [0.1, -0.1, -0.3], "rev-vdW-DF2": [-1.8, -1.6, -1.5], "optB88-vdW": [1.8, 1.2, 0.8], "HSE06-D3(BJ)": [0.4, 0.1, -0.1], "spread": [3.6, 2.8, 2.3]}, "other_reactions": [{"equation": "O–[C₅H₁₃O₂Si]* + MoCl₅ → O–MoCl₄* + [C₅H₁₃O₂Si]Cl, where the inhibitor's group is in square brackets", "r²SCAN+rVV10": {"top_eV": 1.29}}]}}, "comparison": {"about": "These are calculated steps on ideal slabs, and no forecast of whether or where a film grows, even where the methods agree. A rule that we built on such steps called 22 of 50 published cases of selective deposition rightly (44%), where always saying “no selectivity” gets 25. What follows comes from the same states as the rates above. The precursor's uptake is how often an empty site gains it for at least a second. Where the bound molecule stays that long, every collision is assumed to count, less any that a calculated saddle before that state turns back. Otherwise it's the collisions times the chance of its likeliest reaction that leaves its central atom there. It has a range where a product can fall back or carry that atom off, or where the whole molecule, if it ignored its neighbours, would fill most sites but leaves within a second, as the further step that uses that state up takes a second or no time. Where r²SCAN+rVV10 has a by-product leave within that second, its calculated exit is the further step, and gives no range. By our own criterion the inhibitor stays where a lone molecule takes the layer's form within 100 s at 100 Pa, and then can't return to the gas within a second. A form that loses an H to a metal, or an acidic one to a bare metallic nitride's N or a metal's adsorbed O (whose hop to the metal is assumed), stays instead unless it's over 0.2 eV uphill in free energy, with that H adsorbed or gone as H₂ at 0.1 Pa, and always where we lack the H's energy. The layer is then taken to be complete, unless heat removes one of its molecules, or takes one over the top of a scission on a metal (other than a β hydrogen's), within a second, which may only thin it, and the precursor then has no rate. Nor has it where a form that wouldn't last crosses such a top, or loses one of two fragments other than H, sooner than it returns to the gas. Otherwise, where no form stays the surface is taken to be clean, though a few molecules may still break there, and where only another form does, whose layer wasn't calculated, the precursor has no rate. A layer is full by our own cut-off on what a further molecule gains, and a missing molecule's site is as it was before the inhibitor came. Further bonds, cross-links and reactions of a molecule's leftover ligands are left out, and only a few sorts of loss were searched. A form that has given off a by-product is assumed not to return, though on a hydroxylated oxide it might, by taking a neighbouring OH's proton.", "the_inhibitor's_fate": {"Mo(110)": {"note": "These leave out a possible way of decomposing, which wasn't searched.", "r²SCAN+rVV10": ["thins or decomposes", "thins or decomposes", "thins or decomposes"], "rev-vdW-DF2": ["thins or decomposes", "thins or decomposes", "thins or decomposes"], "optB88-vdW": ["thins or decomposes", "thins or decomposes", "thins or decomposes"]}, "SiO₂": {"r²SCAN+rVV10": ["reacts too slowly to stay", "reacts too slowly to stay", "reacts too slowly to stay"], "rev-vdW-DF2": ["reacts too slowly to stay", "reacts too slowly to stay", "reacts too slowly to stay"], "optB88-vdW": ["stays", "stays", "reacts too slowly to stay"], "HSE06-D3(BJ)": ["reacts too slowly to stay", "reacts too slowly to stay", "reacts too slowly to stay"], "ωB97M-V": ["reacts too slowly to stay", "reacts too slowly to stay", "reacts too slowly to stay"]}}, "log10_of_the_precursor's_uptake_on_Mo(110)_over_that_on_SiO₂": {"without the inhibitor": {"r²SCAN+rVV10": [1.0, 1.8, 2.2], "rev-vdW-DF2": [2.0, 2.5, 2.8], "optB88-vdW": [0.0, 0.4, 1.0], "spread": [2.0, 2.1, 1.8]}}, "at_400_C": {"the inhibitor": "By r²SCAN+rVV10, on Mo(110) the inhibitor thins or decomposes, and on SiO₂ it reacts too slowly to stay. On Mo(110) heat breaks up a better-held molecule of the layer in very roughly 10^-7 s (C₅H₁₃O₂Si* → C₃H₇* + C₂H₆O₂Si*, +0.3 eV), though its fragments may rejoin. What that leaves can differ from the calculated gap. On Mo(110) the layer is of what a lone molecule went on to become (Si(nPr)(OMe)₃ → SiC₅H₁₃O₂* + CH₂O* + ½ H₂) after scission of one of its C–H bonds, which might not happen in a crowd. On SiO₂ the inhibitor would react in about 10^3.2 s, so a longer dose or a slightly lower barrier would leave some of it. By optB88-vdW, on SiO₂ it stays.", "without the inhibitor": "By r²SCAN+rVV10, on Mo(110) the precursor binds by 6.8 eV and stays, and is assumed to be taken up at every collision, which is an upper limit, as any barrier on its way in is left out. On SiO₂ the precursor is taken up by reacting (O–H* + MoCl₅ → O–MoCl₄* + HCl), at about 10^2 s⁻¹. On SiO₂ that reaction may have an easier way than the one that is given, so the rate may be too low. Its calculated uptake is at least tenfold faster on Mo(110) by r²SCAN+rVV10 and rev-vdW-DF2, but within tenfold on the two by optB88-vdW. It's over 1 s⁻¹ on both by all 3 methods."}}, "run_times": {"about": "Measured hours of all the calculations that this pair draws on, most of which other records share. A card is a GPU.", "programs": ["dft", "dft", "PET-MAD-S 1.6.0", "simple-dftd3 1.7"], "r²SCAN+rVV10": {"core_hours": 2079.54, "card_hours": 0.33}, "rev-vdW-DF2": {"core_hours": 181.17}, "optB88-vdW": {"core_hours": 159.19}, "HSE06-D3(BJ)": {"core_hours": 1.59, "card_hours": 0.29}, "ωB97M-V": {"core_hours": 0.5, "card_hours": 0.23}, "searches, and other runs": {"core_hours": 591.98, "card_hours": 0.2}}}